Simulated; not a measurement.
{"subject": "A step of wet etching: the Ga–As bond of Ga(OH)₂(H₂O)–AsH₂, attacked in water by HO₂⁻, as an oxidant, with 3 further water molecules", "context": "The cluster is a free molecule that stands for one site of GaAs, with no lattice to hold it. A metal starts with at most four neighbours here, fewer than it has in many solids, and so may react far more easily than its film. Its levels include its uptake of water, which is taken to be fast, so they aren't like for like with a nonmetal's. It can take up only the case's own few waters, which it shares with any second metal, so it may still have too few. The etchant is met in the SC-1 clean. Clusters and etchants are crossed systematically, so this needn't be a workable etch, and one step's rate isn't a film's etch rate.", "cluster_smiles": "[OH][Ga:1]([OH])(<-[OH2])[AsH2:2]", "etchant_smiles": "[O-:3][OH:4]", "numbered_atoms": "1 is the centre, 2 leaves it, and 3 or an atom like it attacks, and parts from 4. Protons on N, O, S and halogens are free to move, so the names are of the starting forms.", "total_charge": -1, "method": {"search": "A learned potential (OrbMol-v2), with a correction for the solvent that we fitted to DFT, searched at random for the complexes, intermediates and saddles, with protons passing directly or by way of the other molecules. It kept only paths on which the named etchant breaks the named bond, though a water may bind the centre too, and which leave the cluster's other bonds whole. So an attack by another of the molecules, on another bond or on a capping group may be faster. Most of that search ran on a quicker network that we taught to copy the potential, which then refined the lowest. A second search tried more of the waters on each metal, and other ways of sharing them and their protons, at the minima and saddles of the likelier paths, and a third did so again at those that then seemed to decide the barrier. DFT converged those that seemed clearly lower, and ωB97M-V chose among them. B3LYP-D4 binds each of a metal's ligands about 10 kJ/mol more weakly than ωB97M-V. That, and its liking for H₃O⁺, were then allowed for in choosing those forms, the paths and the side wells. A further search sought only a 1,2-shift, in which the oxidant's O binds one end of the bond, and the other end moves on to it as the oxidant splits. All structures are closed shells, so no path by way of radicals, or of the solid's own electrons and holes, was searched.", "structures_and_vibrations": "B3LYP-D4 in PySCF, in a C-PCM continuum of water with SMD's radii (but at least 2 Å for metals), then converged the lowest candidates, followed each saddle downhill to both its ends by relaxations in short steps, and gave the vibrations, by differences of its forces. Its basis is def2-SVP on H to F, and def2-TZVP on heavier atoms without the main groups' f functions, with diffuse functions on N, chalcogens and halogens. Every structure, vibration and energy here is from DFT or beyond. ", "energies": "Final energies are single points by PySCF, in the def2-TZVPD basis with density fitting, in SMD's continuum of water at 25 °C, with SMD18's radii for Br and I and at least 2 Å for each metal. Elements past Kr have def2's scalar-relativistic core potentials, and there is no other relativity, no spin–orbit coupling and no counterpoise correction. The second continuum is C-PCM, with 1.2 times the van der Waals radii (1.32 Å for H, and at least 2.4 Å for metals) and no surface tensions. The values in a vacuum are on the same structures. There most ions with two or more negative charges don't bind their last electrons, which only the basis holds in. CCSD(T) is a composite estimate of its basis limit in a vacuum, with ωB97M-V's solvation energy added: Hartree–Fock in quadruple zeta, MP2's correlation extrapolated from triple and quadruple zeta (both by PySCF), and Psi4's DLPNO-CCSD(T) less its local MP2 in triple zeta, with its normal cut-offs, but for a tight one on pairs and looser ones on triples. The bases are jun-cc-pV(n+d)Z for H, B to F and Al to Cl, cc-pwCVnZ for the d block, and aug-cc-pwCVnZ less its highest diffuse shell for the heavier p block, with core potentials from Cu on. The d block's outer cores and the heavier p block's d shells are correlated, and other cores are frozen. On 14 small reactions of ours, the local approximation was 0.014 eV (0.6% of their mean size) from canonical CCSD(T) on average, and at most 0.04 eV (3%), and bound every complex a little too weakly.", "charges_and_bond_orders": "Charges, Wiberg's bond orders (both in intrinsic atomic orbitals) and frontier levels are ωB97M-V's in SMD. Atoms are numbered by their lines in that point's own structure, and angles are in degrees.", "free_energies": "A free energy adds to each method's energy the zero-point and thermal terms of a rigid rotor and harmonic oscillator, with Grimme's free-rotor entropy for soft modes, at 1 mol/L. Each state is the lowest arrangement that was found for it, with no symmetry number or entropy of conformers, so values are for one bond. Changes of conformer and of hydrogen bonds, the moves of protons away from an intermediate's centre or within the reactants' and products' complexes, and a metal's uptake of water are all taken to be fast.", "barriers_and_rates": "The barrier is the largest rise in free energy along the path, from the separate reactants, their complex, or any intermediate that is reached before that rise's top. B3LYP-D4, with estimated thermal terms, judges which minima off the path are so reached. But where such a minimum seemed deep enough to raise the barrier, and its way in lay within about 30 kJ/mol of that top, ωB97M-V at 25 °C settles it for all methods. Every method's barrier is along the path that is lowest by ωB97M-V, which needn't be its own lowest. Rates are Eyring's, with no tunnelling or recrossing. The continuum is that of pure water at 25 °C at every temperature, which is a rough stand-in for a hot or concentrated bath, and its own entropy is counted in the energy. Bringing molecules together costs a gas's entropy here, so a barrier from the separate reactants probably grows too fast with temperature, by roughly 15 kJ/mol in 100 K, and these rates give no reliable activation energy."}, "known_errors": "These calculations missed their check against measurements, in every method. On 31 measured rates of molecules in water, ωB97M-V's barriers are 13 kJ/mol (17%) off on average, which is over a hundredfold in rate. It orders 49 of 53 clearly different pairs of molecules' rates rightly, but its differences are about as far off as the measured ones are large. Against 19 etch rates of Si, Ge and their compounds, each taken as one site's barrier, it's 27 kJ/mol (30%) off, and orders only 16 of 21 clear pairs rightly, so it doesn't predict selectivities. Its 22 activation energies are 30 kJ/mol (51%) too low on average. No molecule tested an oxidation, fluoride's attack on Si, or any bond of Si or Ge but Si–O, and nothing tested HfO₂, ZrO₂, a low-k film or any III–V compound but AlN. For metals, ωB97M-V's barriers are 15 kJ/mol (29%) too low on average for eight exchanges on dissolved Al and Ga. Against nine etch rates of metals' oxides they are 44 (54%) too low, and order only 8 of 14 clear pairs rightly. In our oxidations by peroxides, ωB97M-V is on average 14 kJ/mol (about 12% of the barrier) above CCSD(T) at 100 highest saddles whose O–O is over 1.7 Å, by up to 49, but on average level with it at 292 shorter ones. So a barrier with a long O–O is probably too high, and its choice between two mechanisms with unlike O–O lengths is unreliable. The products' complex is the lowest oxidised form that was found, which may lie further steps beyond the last saddle. In our own tests, three new searches in place of the one, with an earlier and less thorough way of following them up, moved 102 barriers by 4 kJ/mol (6%) on average, 13 of them by over 10, and by at most 26. Converging and vibrating the structures again in a triple-zeta basis on every atom moved 21 smaller cases' barriers by 1.2 kJ/mol (1.4%) on average, and by at most 4. The forces leave out the grid's response. Adding it, on a finer grid, moved 34 structures' free energies by 0.3 kJ/mol on average (0.4% of a typical barrier), and by at most 3.", "separate_reactants": {"about": "The zero of every level is the cluster alone at 1 mol/L, and the etchant together with its waters at 1 mol/L, each in the continuum. Its metal has taken up no more water there, so the other levels include any that it then binds. The etchant's waters are arranged as in a further search, for forms with fewer hydrogen bonds, whose softer vibrations lower the free energy. ", "cluster": {"centre": "Ga2", "centre's_charge": 1.08, "centre's_neighbours": [{"atoms": "Ga2–As5", "group": "AsH₂, which leaves", "length_ang": 2.428, "bond_order": 0.95, "charge": -0.14}, {"atoms": "Ga2–O1", "group": "OH", "length_ang": 1.856, "bond_order": 0.68, "charge": -0.94, "hydrogen_bonds_accepted": 0, "angle_from_the_leaving_atom": 122}, {"atoms": "Ga2–O3", "group": "OH₂", "length_ang": 2.097, "bond_order": 0.33, "charge": -0.68, "hydrogen_bonds_accepted": 0, "angle_from_the_leaving_atom": 106}, {"atoms": "Ga2–O4", "group": "OH", "length_ang": 1.854, "bond_order": 0.68, "charge": -0.94, "hydrogen_bonds_accepted": 0, "angle_from_the_leaving_atom": 123}], "highest_filled_eV": -8.891, "lowest_empty_eV": 0.555}, "etchant_with_its_waters": {"molecules": "HO₂⁻ + 3 H₂O", "highest_filled_eV": -8.871, "imaginary_modes_counted_as_real_per_cm": ["54i"]}}, "mechanism": "oxidation in several steps", "lowest_path_found": [{"point": "the reactants' complex", "molecules": "AsGaH₅O₃⁻ + H₂O₂ + 3 H₂O", "free_energy_at_25_C_kJ_per_mol": {"ωB97M-V": -30.2, "PBE0-D3(BJ)": -35.6, "r²SCAN-D4": -37.9, "LC-ωPBE-D3(BJ)": -29.1, "ωB97M-V in C-PCM": -51.5}, "energy_without_thermal_terms_by_ωB97M-V_kJ_per_mol": -115.2, "centre": "Ga2", "centre's_charge": 1.06, "centre's_neighbours": [{"atoms": "Ga2–As5", "group": "AsH₂, which leaves", "length_ang": 2.439, "bond_order": 0.93, "charge": -0.16}, {"atoms": "Ga2–O1", "group": "OH", "length_ang": 1.903, "bond_order": 0.57, "charge": -0.84, "hydrogen_bonds_accepted": 2, "angle_from_the_leaving_atom": 117}, {"atoms": "Ga2–O3", "group": "OH", "length_ang": 1.899, "bond_order": 0.57, "charge": -0.85, "hydrogen_bonds_accepted": 2, "angle_from_the_leaving_atom": 115}, {"atoms": "Ga2–O8", "group": "OH", "length_ang": 1.901, "bond_order": 0.59, "charge": -0.89, "hydrogen_bonds_accepted": 1, "angle_from_the_leaving_atom": 115}]}, {"point": "saddle 1", "what": "Between the two ends of its descents, As5–O7 forms and O6–O7 breaks.", "unstable_mode_per_cm": "541i", "that_mode_mostly_changes": ["O6–O7", "As5–O7"], "free_energy_at_25_C_kJ_per_mol": {"ωB97M-V": 72.3, "PBE0-D3(BJ)": 49.3, "r²SCAN-D4": 17.5, "LC-ωPBE-D3(BJ)": 91.6, "ωB97M-V in C-PCM": 55.4}, "energy_without_thermal_terms_by_ωB97M-V_kJ_per_mol": -3.2, "centre": "Ga2", "centre's_charge": 1.09, "centre's_neighbours": [{"atoms": "Ga2–As5", "group": "AsH₂(O), which leaves", "length_ang": 2.451, "bond_order": 0.83, "charge": -0.04}, {"atoms": "Ga2–O1", "group": "OH", "length_ang": 1.887, "bond_order": 0.59, "charge": -0.92, "hydrogen_bonds_accepted": 1, "angle_from_the_leaving_atom": 109}, {"atoms": "Ga2–O3", "group": "OH", "length_ang": 1.889, "bond_order": 0.59, "charge": -0.9, "hydrogen_bonds_accepted": 1, "angle_from_the_leaving_atom": 111}, {"atoms": "Ga2–O4", "group": "OH", "length_ang": 1.873, "bond_order": 0.66, "charge": -0.95, "hydrogen_bonds_accepted": 0, "angle_from_the_leaving_atom": 119}], "other_changing_bonds": [{"atoms": "As5–O7", "length_ang": 2.472, "bond_order": 0.27}, {"atoms": "O6–O7", "length_ang": 1.727, "bond_order": 0.74}]}, {"point": "intermediate 1", "what": "an intermediate with the bond whole, and no new group other than water on the metal, after the oxidant has split", "molecules": "AsGaH₆O₄ + OH⁻ + 3 H₂O", "free_energy_at_25_C_kJ_per_mol": {"ωB97M-V": -256.0, "PBE0-D3(BJ)": -259.5, "r²SCAN-D4": -266.1, "LC-ωPBE-D3(BJ)": -268.9, "ωB97M-V in C-PCM": -242.6}, "energy_without_thermal_terms_by_ωB97M-V_kJ_per_mol": -339.6, "centre": "Ga2", "centre's_charge": 1.17, "centre's_neighbours": [{"atoms": "Ga2–As5", "group": "AsH₂(O), which leaves", "length_ang": 2.525, "bond_order": 0.62, "charge": 0.82}, {"atoms": "Ga2–O1", "group": "OH", "length_ang": 1.845, "bond_order": 0.66, "charge": -0.92, "hydrogen_bonds_accepted": 1, "angle_from_the_leaving_atom": 106}, {"atoms": "Ga2–O3", "group": "OH", "length_ang": 1.859, "bond_order": 0.65, "charge": -0.9, "hydrogen_bonds_accepted": 1, "angle_from_the_leaving_atom": 107}, {"atoms": "Ga2–O4", "group": "OH", "length_ang": 1.847, "bond_order": 0.69, "charge": -0.93, "hydrogen_bonds_accepted": 0, "angle_from_the_leaving_atom": 110}]}, {"point": "saddle 2", "what": "Between the two ends of its descents, H20 moves from O7 to O9.", "unstable_mode_per_cm": "309i", "that_mode_mostly_changes": ["O9–H20"], "free_energy_at_25_C_kJ_per_mol": {"ωB97M-V": -219.1, "PBE0-D3(BJ)": -217.7, "r²SCAN-D4": -224.8, "LC-ωPBE-D3(BJ)": -226.8, "ωB97M-V in C-PCM": -203.6}, "energy_without_thermal_terms_by_ωB97M-V_kJ_per_mol": -300.2, "centre": "Ga2", "centre's_charge": 1.18, "centre's_neighbours": [{"atoms": "Ga2–As5", "group": "AsH₂(O), which leaves", "length_ang": 2.57, "bond_order": 0.56, "charge": 0.79}, {"atoms": "Ga2–O1", "group": "OH", "length_ang": 1.856, "bond_order": 0.63, "charge": -0.91, "hydrogen_bonds_accepted": 1, "angle_from_the_leaving_atom": 99}, {"atoms": "Ga2–O3", "group": "OH", "length_ang": 1.854, "bond_order": 0.66, "charge": -0.9, "hydrogen_bonds_accepted": 1, "angle_from_the_leaving_atom": 105}, {"atoms": "Ga2–O10", "group": "OH", "length_ang": 1.821, "bond_order": 0.77, "charge": -0.97, "hydrogen_bonds_accepted": 0, "angle_from_the_leaving_atom": 108}], "other_changing_bonds": [{"atoms": "O9–H20", "length_ang": 4.612, "bond_order": 0}]}, {"point": "intermediate 2", "what": "an intermediate with the bond whole, and no new group other than water on the metal, after the oxidant has split", "molecules": "AsGaH₅O₄⁻ + 4 H₂O", "free_energy_at_25_C_kJ_per_mol": {"ωB97M-V": -275.3, "PBE0-D3(BJ)": -281.5, "r²SCAN-D4": -286.7, "LC-ωPBE-D3(BJ)": -287.0, "ωB97M-V in C-PCM": -269.9}, "energy_without_thermal_terms_by_ωB97M-V_kJ_per_mol": -369.3, "centre": "Ga2", "centre's_charge": 1.14, "centre's_neighbours": [{"atoms": "Ga2–As5", "group": "AsH₂(O), which leaves", "length_ang": 2.495, "bond_order": 0.67, "charge": 0.83}, {"atoms": "Ga2–O1", "group": "OH", "length_ang": 1.854, "bond_order": 0.69, "charge": -0.94, "hydrogen_bonds_accepted": 0, "angle_from_the_leaving_atom": 112}, {"atoms": "Ga2–O3", "group": "OH", "length_ang": 1.874, "bond_order": 0.61, "charge": -0.91, "hydrogen_bonds_accepted": 1, "angle_from_the_leaving_atom": 107}, {"atoms": "Ga2–O4", "group": "OH", "length_ang": 1.856, "bond_order": 0.65, "charge": -0.91, "hydrogen_bonds_accepted": 1, "angle_from_the_leaving_atom": 109}]}, {"point": "saddle 3", "what": "Between the two ends of its descents, Ga2–O6 forms.", "unstable_mode_per_cm": "84i", "that_mode_mostly_changes": ["Ga2–O6"], "free_energy_at_25_C_kJ_per_mol": {"ωB97M-V": -250.3, "PBE0-D3(BJ)": -248.5, "r²SCAN-D4": -258.6, "LC-ωPBE-D3(BJ)": -255.5, "ωB97M-V in C-PCM": -245.1}, "energy_without_thermal_terms_by_ωB97M-V_kJ_per_mol": -341.3, "centre": "Ga2", "centre's_charge": 1.1, "centre's_neighbours": [{"atoms": "Ga2–As5", "group": "AsH₂(O), which leaves", "length_ang": 2.545, "bond_order": 0.64, "charge": 0.83}, {"atoms": "Ga2–O1", "group": "OH", "length_ang": 1.869, "bond_order": 0.63, "charge": -0.9, "hydrogen_bonds_accepted": 1, "angle_from_the_leaving_atom": 102}, {"atoms": "Ga2–O3", "group": "OH", "length_ang": 1.859, "bond_order": 0.67, "charge": -0.94, "hydrogen_bonds_accepted": 0, "angle_from_the_leaving_atom": 103}, {"atoms": "Ga2–O6", "group": "OH₂", "length_ang": 2.654, "bond_order": 0.14, "charge": -0.76, "hydrogen_bonds_accepted": 0, "angle_from_the_leaving_atom": 178}, {"atoms": "Ga2–O8", "group": "OH", "length_ang": 1.878, "bond_order": 0.61, "charge": -0.9, "hydrogen_bonds_accepted": 1, "angle_from_the_leaving_atom": 100}]}, {"point": "intermediate 3", "what": "an intermediate with the bond whole, after the oxidant has split", "molecules": "AsGaH₇O₅⁻ + 3 H₂O", "free_energy_at_25_C_kJ_per_mol": {"ωB97M-V": -255.6, "PBE0-D3(BJ)": -253.7, "r²SCAN-D4": -265.5, "LC-ωPBE-D3(BJ)": -262.7, "ωB97M-V in C-PCM": -250.6}, "energy_without_thermal_terms_by_ωB97M-V_kJ_per_mol": -346.0, "centre": "Ga2", "centre's_charge": 1.1, "centre's_neighbours": [{"atoms": "Ga2–As5", "group": "AsH₂(O), which leaves", "length_ang": 2.526, "bond_order": 0.64, "charge": 0.81}, {"atoms": "Ga2–O1", "group": "OH", "length_ang": 1.92, "bond_order": 0.57, "charge": -0.98, "hydrogen_bonds_accepted": 0, "angle_from_the_leaving_atom": 93}, {"atoms": "Ga2–O3", "group": "OH", "length_ang": 1.868, "bond_order": 0.66, "charge": -0.95, "hydrogen_bonds_accepted": 0, "angle_from_the_leaving_atom": 118}, {"atoms": "Ga2–O4", "group": "OH", "length_ang": 1.888, "bond_order": 0.59, "charge": -0.9, "hydrogen_bonds_accepted": 1, "angle_from_the_leaving_atom": 117}, {"atoms": "Ga2–O6", "group": "OH₂", "length_ang": 2.294, "bond_order": 0.24, "charge": -0.74, "hydrogen_bonds_accepted": 0, "angle_from_the_leaving_atom": 86}]}, {"point": "saddle 4", "what": "Between the two ends of its descents, Ga2–As5 breaks, H13 moves from O6 to O9 and H20 moves from O9 to O7.", "unstable_mode_per_cm": "418i", "that_mode_mostly_changes": ["O9–H20", "O7–H20"], "free_energy_at_25_C_kJ_per_mol": {"ωB97M-V": -243.9, "PBE0-D3(BJ)": -245.9, "r²SCAN-D4": -260.8, "LC-ωPBE-D3(BJ)": -253.4, "ωB97M-V in C-PCM": -240.6}, "energy_without_thermal_terms_by_ωB97M-V_kJ_per_mol": -320.4, "centre": "Ga2", "centre's_charge": 1.14, "centre's_neighbours": [{"atoms": "Ga2–As5", "group": "AsH₂(O), which leaves", "length_ang": 2.577, "bond_order": 0.57, "charge": 0.79}, {"atoms": "Ga2–O1", "group": "OH", "length_ang": 1.932, "bond_order": 0.56, "charge": -0.98, "hydrogen_bonds_accepted": 0, "angle_from_the_leaving_atom": 89}, {"atoms": "Ga2–O3", "group": "OH", "length_ang": 1.894, "bond_order": 0.6, "charge": -0.9, "hydrogen_bonds_accepted": 1, "angle_from_the_leaving_atom": 118}, {"atoms": "Ga2–O6", "group": "OH₂", "length_ang": 2.091, "bond_order": 0.35, "charge": -0.76, "hydrogen_bonds_accepted": 0, "angle_from_the_leaving_atom": 88}, {"atoms": "Ga2–O10", "group": "OH", "length_ang": 1.884, "bond_order": 0.6, "charge": -0.9, "hydrogen_bonds_accepted": 1, "angle_from_the_leaving_atom": 116}], "other_changing_bonds": [{"atoms": "O6–H13", "length_ang": 1.071, "bond_order": 0.58}, {"atoms": "O7–H20", "length_ang": 1.119, "bond_order": 0.53}, {"atoms": "O9–H13", "length_ang": 1.423, "bond_order": 0.27}, {"atoms": "O9–H20", "length_ang": 1.332, "bond_order": 0.33}]}, {"point": "the products' complex", "molecules": "AsGaH₅O₄⁻ + 4 H₂O", "free_energy_at_25_C_kJ_per_mol": {"ωB97M-V": -345.2, "PBE0-D3(BJ)": -333.5, "r²SCAN-D4": -343.8, "LC-ωPBE-D3(BJ)": -342.0, "ωB97M-V in C-PCM": -351.6}, "energy_without_thermal_terms_by_ωB97M-V_kJ_per_mol": -433.1, "centre": "Ga2", "centre's_charge": 1.32, "centre's_neighbours": [{"atoms": "Ga2–As5", "group": "AsH₂(O), which leaves", "length_ang": 3.286, "bond_order": 0.04, "charge": 0.58}, {"atoms": "Ga2–O1", "group": "OH", "length_ang": 1.869, "bond_order": 0.62, "charge": -0.91, "hydrogen_bonds_accepted": 1}, {"atoms": "Ga2–O3", "group": "OH", "length_ang": 1.858, "bond_order": 0.68, "charge": -0.94, "hydrogen_bonds_accepted": 0}, {"atoms": "Ga2–O4", "group": "OH", "length_ang": 1.869, "bond_order": 0.62, "charge": -0.91, "hydrogen_bonds_accepted": 1}, {"atoms": "Ga2–O6", "group": "O(As)", "length_ang": 1.873, "bond_order": 0.59, "charge": -0.9, "hydrogen_bonds_accepted": 2}]}], "barrier": {"at_25_C_kJ_per_mol": {"ωB97M-V": 103.0, "PBE0-D3(BJ)": 84.9, "r²SCAN-D4": 56.6, "LC-ωPBE-D3(BJ)": 120.7, "ωB97M-V in C-PCM": 108.1}, "range_over_the_methods_kJ_per_mol": 64.1, "that_range_as_percent_of_ωB97M-V's_barrier": 62, "by_ωB97M-V_it_runs": "from intermediate 4, a side well that is reached more easily than that top, to saddle 1", "its_parts_by_ωB97M-V_kJ_per_mol": {"energy_in_a_vacuum": 127.7, "the_continuum": -14.1, "zero_point_energy": -9.5, "thermal_enthalpy": 0.7, "minus_T_times_entropy": -1.8}, "the_same_rise_by_the_structures'_B3LYP-D4_kJ_per_mol": 76.9}, "rates": [{"celsius": 25, "barrier_by_ωB97M-V_kJ_per_mol": 103.0, "log10_of_the_rate_per_second_with_1_mol_per_L_of_etchant": {"ωB97M-V": -5.3, "PBE0-D3(BJ)": -2.1, "r²SCAN-D4": 2.9, "LC-ωPBE-D3(BJ)": -8.4, "ωB97M-V in C-PCM": -6.2}}, {"celsius": 80, "barrier_by_ωB97M-V_kJ_per_mol": 102.5, "log10_of_the_rate_per_second_with_1_mol_per_L_of_etchant": {"ωB97M-V": -2.3, "PBE0-D3(BJ)": 0.4, "r²SCAN-D4": 4.6, "LC-ωPBE-D3(BJ)": -4.9, "ωB97M-V in C-PCM": -3.1}}], "another_path": {"mechanism": "oxidation in several steps", "points": ["the reactants' complex", {"point": "saddle 5", "what": "Between the two ends of its descents, Ga2–O6 forms.", "unstable_mode_per_cm": "90i", "that_mode_mostly_changes": ["Ga2–O6"], "free_energy_at_25_C_kJ_per_mol": {"ωB97M-V": 30.5, "PBE0-D3(BJ)": 27.6, "r²SCAN-D4": 18.1, "LC-ωPBE-D3(BJ)": 34.2, "ωB97M-V in C-PCM": 11.9}, "energy_without_thermal_terms_by_ωB97M-V_kJ_per_mol": -51.9, "centre": "Ga2", "centre's_charge": 1.02, "centre's_neighbours": [{"atoms": "Ga2–As5", "group": "AsH₂, which leaves", "length_ang": 2.427, "bond_order": 0.96, "charge": -0.14}, {"atoms": "Ga2–O1", "group": "OH", "length_ang": 1.924, "bond_order": 0.57, "charge": -0.91, "hydrogen_bonds_accepted": 1, "angle_from_the_leaving_atom": 112}, {"atoms": "Ga2–O3", "group": "OH", "length_ang": 1.879, "bond_order": 0.62, "charge": -0.9, "hydrogen_bonds_accepted": 1, "angle_from_the_leaving_atom": 124}, {"atoms": "Ga2–O4", "group": "OH₂", "length_ang": 2.013, "bond_order": 0.41, "charge": -0.71, "hydrogen_bonds_accepted": 0, "angle_from_the_leaving_atom": 116}, {"atoms": "Ga2–O6", "group": "O(O)", "length_ang": 2.674, "bond_order": 0.16, "charge": -0.54, "hydrogen_bonds_accepted": 2, "angle_from_the_leaving_atom": 81}]}, {"point": "intermediate 4", "what": "an intermediate with the bond whole, and a new group other than water on the metal", "molecules": "AsGaH₅O₄⁻ + 4 H₂O", "free_energy_at_25_C_kJ_per_mol": {"ωB97M-V": -30.7, "PBE0-D3(BJ)": -33.5, "r²SCAN-D4": -39.1, "LC-ωPBE-D3(BJ)": -26.3, "ωB97M-V in C-PCM": -52.7}, "energy_without_thermal_terms_by_ωB97M-V_kJ_per_mol": -116.8, "centre": "Ga2", "centre's_charge": 1.04, "centre's_neighbours": [{"atoms": "Ga2–As5", "group": "AsH₂, which leaves", "length_ang": 2.438, "bond_order": 0.94, "charge": -0.16}, {"atoms": "Ga2–O1", "group": "OH", "length_ang": 1.9, "bond_order": 0.58, "charge": -0.85, "hydrogen_bonds_accepted": 2, "angle_from_the_leaving_atom": 117}, {"atoms": "Ga2–O3", "group": "OH", "length_ang": 1.881, "bond_order": 0.62, "charge": -0.9, "hydrogen_bonds_accepted": 1, "angle_from_the_leaving_atom": 119}, {"atoms": "Ga2–O6", "group": "O(O)", "length_ang": 1.932, "bond_order": 0.52, "charge": -0.54, "hydrogen_bonds_accepted": 1, "angle_from_the_leaving_atom": 112}]}, {"point": "saddle 6", "what": "Between the two ends of its descents, As5–O6 forms, Ga2–As5 breaks, O6–O7 breaks and H13 moves from O4 to O7.", "unstable_mode_per_cm": "533i", "that_mode_mostly_changes": ["O6–O7", "As5–O6"], "free_energy_at_25_C_kJ_per_mol": {"ωB97M-V": 76.9, "PBE0-D3(BJ)": 58.3, "r²SCAN-D4": 16.0, "LC-ωPBE-D3(BJ)": 104.5, "ωB97M-V in C-PCM": 52.3}, "energy_without_thermal_terms_by_ωB97M-V_kJ_per_mol": -2.8, "centre": "Ga2", "centre's_charge": 1.14, "centre's_neighbours": [{"atoms": "Ga2–As5", "group": "AsH₂, which leaves", "length_ang": 2.671, "bond_order": 0.54, "charge": -0.17}, {"atoms": "Ga2–O1", "group": "OH", "length_ang": 1.88, "bond_order": 0.6, "charge": -0.89, "hydrogen_bonds_accepted": 1, "angle_from_the_leaving_atom": 102}, {"atoms": "Ga2–O3", "group": "OH", "length_ang": 1.882, "bond_order": 0.62, "charge": -0.89, "hydrogen_bonds_accepted": 1, "angle_from_the_leaving_atom": 104}, {"atoms": "Ga2–O4", "group": "OH₂", "length_ang": 2.087, "bond_order": 0.35, "charge": -0.73, "hydrogen_bonds_accepted": 0, "angle_from_the_leaving_atom": 154}, {"atoms": "Ga2–O6", "group": "O(O)", "length_ang": 1.897, "bond_order": 0.55, "charge": -0.56, "hydrogen_bonds_accepted": 1, "angle_from_the_leaving_atom": 67}], "other_changing_bonds": [{"atoms": "As5–O6", "length_ang": 2.603, "bond_order": 0.25}, {"atoms": "O6–O7", "length_ang": 1.761, "bond_order": 0.7}]}, "the products' complex"], "barrier_at_25_C_kJ_per_mol": {"ωB97M-V": 107.6, "PBE0-D3(BJ)": 93.9, "r²SCAN-D4": 55.9, "LC-ωPBE-D3(BJ)": 133.6, "ωB97M-V in C-PCM": 105.1}}, "net_reaction": {"about": "That bond's reaction with the neutral reagent, between separate molecules in the continuum with no explicit water, each at 1 mol/L but for water, which is pure. The form of [OH][Ga]([OH])(<-[OH2])[O][AsH2] that is used has OH(As)(Ga) and OH(Ga) in place of the named form's O(As)(Ga) and OH₂(Ga), since none was found that is clearly lower by ωB97M-V. The path's own products may differ from these, as by taking up water. Against eight measured equilibria, ωB97M-V's net reactions are 28 kJ/mol (109%) too favourable for the four in which HF replaces a borate's OH, and 6 (47%) off on average for the rest.", "smiles": "OO + [OH][Ga]([OH])(<-[OH2])[AsH2] >> O + [OH][Ga]([OH])(<-[OH2])[O][AsH2]", "free_energy_at_25_C_kJ_per_mol": {"ωB97M-V": -310.3, "PBE0-D3(BJ)": -292.1, "r²SCAN-D4": -298.9, "LC-ωPBE-D3(BJ)": -309.0, "CCSD(T)": -316.4, "ωB97M-V in C-PCM": -293.4}, "energy_without_thermal_terms_by_ωB97M-V_kJ_per_mol": -324.6}, "other_saddles_or_held_points": {"about": "These are the structures' own B3LYP-D4 energies, with no thermal terms, above the reactants' complex. None is on the paths above.", "list": [{"between": ["the products' complex", "intermediate 2"], "is_a_saddle": true, "energy_kJ_per_mol": -178.0, "changing_bonds_ang": ["Ga–As 2.56", "Ga–O 2.46"]}, {"between": ["the reactants' complex", "intermediate 2"], "is_a_saddle": true, "energy_kJ_per_mol": 84.3, "changing_bonds_ang": ["As–O 2.44", "O–O 1.74"]}, {"between": ["the reactants' complex", "the products' complex"], "is_a_saddle": true, "energy_kJ_per_mol": 105.7, "changing_bonds_ang": ["Ga–As 2.59", "Ga–O 2.14", "As–O 2.71", "O–O 1.79"]}]}, "starts_in_the_search": 9988, "series": ["Ga(OH)₂(H₂O) bound to an element of group V, in which what changes is the group that leaves", "M(OH)₂(H₂O)–AsH₂, in which what changes is the element M", "Ga(OH)₂(H₂O)–AsH₂ with each etchant"], "structures_ang": {"the separate cluster": ["O 1.204 1.830 0.206", "Ga 0.105 0.478 -0.433", "O -0.895 -0.061 1.330", "O -1.271 1.436 -1.225", "As 0.986 -1.588 -1.354", "H 2.050 1.479 0.519", "H -0.441 -0.756 1.840", "H -1.039 0.674 1.952", "H -1.886 0.853 -1.692", "H 1.527 -2.030 0.004", "H -0.340 -2.316 -1.146"], "the reactants' complex": ["O 0.937 0.079 1.004", "Ga 0.003 -1.227 -0.018", "O -1.292 -0.142 -0.885", "O -2.929 1.261 0.701", "As -0.894 -3.154 1.178", "O 2.541 1.226 -0.713", "O 3.237 0.066 -1.230", "O 1.276 -1.649 -1.365", "O -0.513 2.302 1.737", "O 0.182 1.789 -2.199", "H 1.335 -0.309 1.798", "H -1.813 -0.663 -1.515", "H -3.332 0.648 1.333", "H 1.995 0.839 0.045", "H 0.428 -3.426 1.893", "H -1.424 -2.297 2.326", "H -2.363 0.689 0.110", "H 2.487 -0.604 -1.369", "H 0.857 -1.742 -2.233", "H 0.035 1.518 1.491", "H -1.414 2.039 1.451", "H 1.055 1.643 -1.777", "H -0.394 1.114 -1.765"], "saddle 1": ["O -1.418 2.181 0.563", "Ga -2.044 0.420 0.823", "O -2.213 -0.105 -0.984", "O -3.752 0.498 1.589", "As -0.304 -0.871 1.968", "O 3.482 -0.551 0.202", "O 1.982 -0.706 1.043", "O 2.379 -1.454 -2.183", "O 1.128 1.553 -0.256", "O 0.037 0.105 -2.372", "H -1.452 2.689 1.386", "H -2.582 -0.997 -1.059", "H -3.802 -0.076 2.367", "H 3.938 -1.274 0.664", "H -0.648 -0.687 3.438", "H -0.810 -2.299 1.856", "H 1.627 0.134 0.632", "H 2.795 -1.144 -1.344", "H 1.544 -0.945 -2.249", "H 0.262 1.870 0.108", "H 0.860 1.117 -1.096", "H -0.836 0.000 -1.887", "H -0.173 0.542 -3.210"], "intermediate 1": ["O 0.283 -1.298 -1.160", "Ga 1.060 0.358 -1.404", "O 0.137 1.292 -2.719", "O 2.858 0.269 -1.818", "As 0.738 1.626 0.755", "O 1.693 -2.446 0.906", "O -0.954 1.605 1.291", "O -1.831 -0.612 0.456", "O -0.427 -1.560 2.507", "O -2.472 0.804 -1.831", "H -0.552 -1.180 -0.642", "H 0.395 2.225 -2.753", "H -0.970 -1.211 1.730", "H 1.272 -2.088 0.086", "H 1.512 1.154 1.961", "H 1.026 3.101 0.765", "H 3.345 -0.244 -1.157", "H -2.733 -0.879 0.679", "H -2.247 0.283 -1.018", "H 1.041 -2.182 1.592", "H -0.193 -0.769 3.014", "H -1.594 1.043 -2.205", "H -1.386 0.708 0.965"], "saddle 2": ["O -0.522 -1.609 -0.050", "Ga 0.247 -0.302 -1.120", "O 1.880 -0.931 -1.733", "O 1.345 -2.066 1.861", "As 0.830 1.416 0.699", "O 3.150 -0.282 0.637", "O -0.695 2.371 1.011", "O -2.614 0.105 0.818", "O -3.302 0.535 -1.628", "O -0.776 0.533 -2.374", "H -1.301 -1.175 0.367", "H 2.150 -0.479 -2.547", "H 2.901 -0.502 -0.290", "H 1.596 -2.999 1.799", "H 1.112 0.981 2.109", "H 1.838 2.516 0.505", "H -3.744 -0.244 -1.994", "H 0.626 -1.946 1.180", "H -2.096 0.903 1.021", "H -0.562 3.316 0.829", "H 2.619 -0.927 1.157", "H -1.756 0.525 -2.104", "H -2.926 0.260 -0.153"], "intermediate 2": ["O 0.791 -2.256 2.475", "Ga 0.550 -0.701 1.495", "O 1.191 0.856 2.318", "O -1.284 -0.520 1.281", "As 1.638 -0.823 -0.747", "O -1.769 1.961 -0.050", "O 1.332 0.579 -1.712", "O -1.283 0.448 -2.357", "O 0.951 2.544 0.123", "O -1.966 -1.899 -0.933", "H 1.720 -2.532 2.479", "H 2.120 0.760 2.577", "H -0.846 2.290 0.064", "H -1.500 0.367 0.917", "H 3.141 -1.005 -0.706", "H 1.233 -2.022 -1.576", "H 1.105 2.036 0.955", "H -1.558 -0.411 -1.966", "H -0.303 0.499 -2.165", "H 1.128 1.870 -0.592", "H -1.722 1.487 -0.914", "H -2.916 -2.082 -0.897", "H -1.754 -1.445 -0.070"], "saddle 3": ["O -0.592 -0.977 -0.880", "Ga -0.486 -0.567 0.941", "O -1.000 -1.913 2.114", "O 1.852 -1.316 -1.834", "As -2.334 1.164 1.190", "O 1.482 -2.336 0.731", "O 1.921 1.420 -1.007", "O 1.009 0.474 1.398", "O -2.324 2.418 0.000", "O -0.774 1.652 -1.999", "H 0.151 1.706 -1.676", "H -1.857 -1.691 2.508", "H 1.881 -1.833 -2.652", "H 1.861 -2.095 -0.141", "H -2.359 1.862 2.541", "H -3.745 0.595 1.205", "H 1.626 1.132 -0.104", "H 0.726 1.235 1.928", "H -0.811 -0.146 -1.355", "H 2.164 -2.096 1.376", "H 2.071 0.569 -1.465", "H -1.345 1.978 -1.235", "H 0.883 -1.234 -1.585"], "intermediate 3": ["O 0.944 -1.944 2.256", "Ga 0.153 -0.379 1.473", "O 0.695 0.860 2.761", "O -1.627 -1.003 1.381", "As 1.537 -0.586 -0.631", "O -0.748 1.500 0.513", "O 1.299 0.539 -1.933", "O -1.389 0.614 -2.025", "O 1.284 2.893 -0.738", "O -1.925 -1.987 -1.103", "H 0.700 -2.737 1.758", "H 1.231 0.405 3.427", "H -0.016 2.105 0.241", "H -2.239 -0.255 1.322", "H 3.024 -0.560 -0.332", "H 1.439 -1.964 -1.255", "H 2.122 2.982 -0.259", "H -1.639 -0.312 -1.810", "H -0.392 0.587 -2.101", "H 1.360 2.022 -1.243", "H -1.131 1.217 -0.355", "H -2.833 -2.311 -1.195", "H -1.849 -1.685 -0.154"], "saddle 4": ["O 1.021 -1.695 2.035", "Ga -0.087 -0.424 1.093", "O -1.769 -1.184 1.519", "O -3.199 -0.989 -0.717", "As 1.039 -1.156 -1.106", "O -1.204 0.947 -0.024", "O 0.821 -0.167 -2.558", "O 2.326 2.369 0.216", "O 0.144 2.063 -1.799", "O 0.671 1.084 1.931", "H 0.772 -2.602 1.805", "H -1.644 -2.015 1.999", "H -0.652 1.457 -0.787", "H -2.772 -1.189 0.163", "H 2.543 -1.318 -1.013", "H 0.685 -2.533 -1.618", "H 0.904 2.371 -1.273", "H 1.725 1.886 0.847", "H 2.916 1.683 -0.130", "H 0.531 0.867 -2.241", "H -1.938 0.475 -0.468", "H 1.269 0.784 2.631", "H -4.103 -0.712 -0.504"], "the products' complex": ["O 1.687 -1.302 -0.780", "Ga 1.138 0.484 -0.833", "O 1.836 1.427 -2.274", "O 1.770 1.252 0.750", "As -1.781 1.231 -2.145", "O -0.733 0.428 -0.880", "O -1.688 1.128 1.642", "O 0.388 -2.472 1.306", "O -1.954 -1.850 -0.096", "O 0.592 -0.110 2.802", "H 2.653 -1.375 -0.764", "H 1.175 1.510 -2.977", "H -1.390 0.932 0.723", "H 1.570 2.198 0.792", "H -0.979 0.815 -3.387", "H -1.113 2.612 -2.124", "H -0.988 0.706 2.186", "H 0.954 -2.107 0.576", "H -0.516 -2.373 0.932", "H -1.513 -1.011 -0.404", "H -2.684 -1.550 0.464", "H 1.077 0.419 2.117", "H 0.501 -0.994 2.376"], "saddle 5": ["O -0.444 -2.261 1.506", "Ga 0.249 -0.648 0.720", "O -0.708 0.559 1.796", "O -0.773 -0.961 -0.986", "As 2.669 -0.698 0.542", "O 0.614 1.729 -0.449", "O -0.342 2.614 0.223", "O 2.921 2.827 0.110", "O -0.678 1.133 -2.526", "O -2.742 -2.425 0.159", "H 0.112 -3.022 1.282", "H -1.546 0.171 2.087", "H -1.648 -1.381 -0.787", "H -0.884 -0.190 -1.628", "H 2.649 -0.497 -0.969", "H 2.729 -2.220 0.419", "H -0.674 1.986 0.921", "H 2.035 2.391 -0.114", "H 3.425 2.123 0.544", "H -0.113 1.471 -1.718", "H -1.466 1.696 -2.553", "H -3.426 -1.932 0.636", "H -1.961 -2.467 0.785"], "intermediate 4": ["O 0.035 0.705 1.262", "Ga 1.394 -0.206 0.297", "O 1.781 0.963 -1.125", "O -0.419 1.598 -2.580", "As 3.248 -1.138 1.577", "O 0.390 -1.564 -0.641", "O -0.031 -2.605 0.288", "O -1.752 -0.815 -2.054", "O -1.993 -1.044 1.368", "O -1.327 2.655 -0.115", "H 0.352 0.979 2.136", "H 2.545 0.660 -1.636", "H -0.955 0.777 -2.501", "H 0.426 1.367 -2.111", "H 2.360 -1.459 2.778", "H 3.644 0.225 2.142", "H -0.818 -2.184 0.725", "H -0.974 -1.117 -1.505", "H -2.447 -0.625 -1.406", "H -1.296 -0.331 1.414", "H -2.230 -1.230 2.288", "H -0.842 1.988 0.430", "H -1.089 2.399 -1.033"], "saddle 6": ["O 0.772 -1.842 -0.420", "Ga 0.601 0.029 -0.383", "O 0.942 0.797 -2.068", "O -1.442 -0.145 -0.777", "As 2.699 0.758 1.101", "O 0.112 1.043 1.144", "O -1.610 1.371 1.309", "O -0.734 -2.960 1.497", "O -1.437 1.153 -3.195", "O -0.101 -0.810 3.209", "H 1.687 -2.101 -0.235", "H 1.682 1.419 -2.023", "H -1.769 0.458 -0.040", "H -1.659 0.305 -1.631", "H 2.820 2.109 0.396", "H 3.429 0.048 -0.053", "H -1.575 2.305 1.046", "H -0.195 -2.569 0.752", "H -1.654 -2.890 1.202", "H -0.485 1.171 -2.898", "H -1.741 2.071 -3.139", "H 0.018 -0.117 2.517", "H -0.359 -1.603 2.689"]}, "run_times": ["search by a learned potential (OrbMol-v2) plus a model of solvation, 9 runs (11 to 23 atoms): 50 to 1,544 s each on 16 vCPUs (AMD EPYC, Intel Xeon).", "convergence of saddles, with the descents to their ends, by B3LYP-D4 in C-PCM water, in PySCF, 11 runs (23 atoms): 366 to 1,116 s each on 8 vCPUs (AMD EPYC, Intel Xeon).", "relaxation of the lowest candidates by B3LYP-D4 in C-PCM water, in PySCF, 9 runs (23 atoms): 32 to 445 s each on 8 vCPUs (AMD EPYC, Intel Xeon).", "search by a learned potential (OrbMol-v2) plus a model of solvation (23 atoms): 555 s on 32 vCPUs (Intel Xeon).", "vibrations by B3LYP-D4 in C-PCM water, in PySCF, 17 runs (12 to 23 atoms): 101 to 920 s each on 16 vCPUs (AMD EPYC, Intel Xeon).", "def2-TZVPD single points in PySCF, in four functionals in SMD water, and in ωB97M-V also in C-PCM and a vacuum, 25 runs (3 to 23 atoms): 18 to 1,265 s each on 4 vCPUs (AMD EPYC, Intel Xeon).", "relaxation of the lowest candidates by B3LYP-D4 in C-PCM water, in PySCF, 7 runs (3 to 12 atoms): 17 to 239 s each on 4 vCPUs (AMD EPYC, Intel Xeon).", "vibrations by B3LYP-D4 in C-PCM water, in PySCF, 5 runs (3 to 12 atoms): 7 to 272 s each on 4 vCPUs (AMD EPYC).", "search by a learned potential (OrbMol-v2) plus a model of solvation, with no result as it stopped with an error: 42 s on 16 vCPUs (Intel Xeon).", "search by a learned potential (OrbMol-v2) plus a model of solvation, 2 runs (3 to 4 atoms): 10 to 60 s each on 4 vCPUs (AMD EPYC)."]}